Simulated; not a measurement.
{"formula": "C7H5ONS", "space_group": "P2_1", "property": "relaxed structure and formation energy", "method": {"name": "r²SCAN+rVV10", "program": "dft", "known_error": "On molecular and organic crystals with hydrogen in our tests, none with a Hubbard U, it put 14 formation energies 0.1 eV per atom below their measured enthalpies, and made volumes 5% too small, on average. Its competing phases and elements may have used any of our builds. Put on one zero, their energies agreed within 0.13 meV per atom in nine of ten, but about one magnetic run in fifty ended in another state."}, "notes": ["The hull is built from a list of measured and predicted phases of these elements, in the same method. Most of those were relaxed by a learned potential and then loosely by DFT, which in a few left the potential's cell as it was.", "The formation energy leaves out zero-point energy, which matters with so much hydrogen, and in our tests those of compounds rich in N–H bonds lay 0.06 to 0.19 eV per atom below their measured enthalpies.", "The cohesive energy is relative to free atoms, and not to free molecules.", "An organic compound can lie far above the hull and still keep, since its bonds change only over high barriers.", "A label such as C1 counts that element's sites, in the structure's order.", "The formation energy is relative to graphite, H₂ molecules, O₂ molecules, N₂ molecules and orthorhombic S₈.", "Our list of phases has no other structure of this formula, so none was compared.", "In a crystal of molecules, the gap in r²SCAN+rVV10 was typically 35 to 45% narrower than by G₀W₀ in our tests."], "structure": {"cell": {"a": 4.307, "b": 8.89, "c": 8.272, "beta": 92.06}, "sites": [["C", "2a", 0.0525, 0, 0.1856], ["C", "2a", 0.0716, 0.7346, 0.6832], ["C", "2a", 0.0767, 0.1555, 0.198], ["C", "2a", 0.1173, 0.4136, 0.7114], ["C", "2a", 0.2431, 0.6492, 0.5769], ["C", "2a", 0.2666, 0.493, 0.5909], ["C", "2a", 0.356, 0.0771, 0.991], ["H", "2a", 0.0575, 0.8558, 0.6742], ["H", "2a", 0.1345, 0.2926, 0.7234], ["H", "2a", 0.3626, 0.7047, 0.4806], ["H", "2a", 0.3488, 0.3048, 0.0597], ["H", "2a", 0.4048, 0.4324, 0.5056], ["O", "2a", 0.2243, 0.9529, 0.0577], ["N", "2a", 0.2674, 0.1984, 0.075], ["S", "2a", 0.4178, 0.5648, 0.1657]], "relaxed_in": "r²SCAN+rVV10", "before_relaxation": {"source": "a measured one from the Crystallography Open Database", "space_group": "P2_1", "cell": {"a": 4.326, "b": 8.982, "c": 8.472, "beta": 90.59}, "sites": [["C", "2a", 0.052, 0, 0.1857], ["C", "2a", 0.0709, 0.7314, 0.6858], ["C", "2a", 0.0815, 0.154, 0.197], ["C", "2a", 0.1128, 0.4144, 0.713], ["C", "2a", 0.2442, 0.6473, 0.5791], ["C", "2a", 0.2599, 0.4922, 0.5953], ["C", "2a", 0.3601, 0.0756, 0.9907], ["H", "2a", 0.058, 0.8382, 0.675], ["H", "2a", 0.132, 0.3062, 0.724], ["H", "2a", 0.33, 0.7022, 0.493], ["H", "2a", 0.337, 0.2832, 0.058], ["H", "2a", 0.407, 0.4492, 0.52], ["O", "2a", 0.2284, 0.9536, 0.0579], ["N", "2a", 0.27, 0.1965, 0.0738], ["S", "2a", 0.4143, 0.564, 0.164]]}}, "values": {"formation_energy_eV_per_atom": -0.103, "energy_above_hull_meV_per_atom": 226, "cohesive_energy_eV_per_atom": 5.19, "band_gap_eV": 3.37, "gap_is_direct": false, "least_direct_gap_eV": 3.6, "density_g_per_cm3": 1.59, "volume_Å3_per_atom": 10.55, "magnetic_order": "none", "dimensions_of_bonding": 0, "is_polar": true, "nearest_neighbours_Å": {"H–N": 1.02, "C–H": 1.08, "C–N": 1.35, "C–O": 1.37, "C–C": 1.38, "C–S": 1.65}, "neighbours": {"C1": "2 C at 1.38 and 1.39 Å and 1 O at 1.38 Å", "C2, C4, C5 and C6": "1 H at 1.08 Å and 2 C at 1.38 to 1.40 Å (C–C–C 115 to 122°)", "C3": "1 N at 1.38 Å and 2 C at 1.38 and 1.39 Å", "C7": "1 N at 1.35 Å, 1 O at 1.37 Å (N–C–O 108°) and 1 S at 1.65 Å", "H1, H2, H3 and H5": "1 C at 1.08 Å", "H4": "1 N at 1.02 Å, facing 1 S at 2.49 Å (N–H···S 149°)", "O": "2 C at 1.37 and 1.38 Å (108° apart)", "N": "1 H at 1.02 Å and 2 C at 1.35 and 1.38 Å (C–N–C 110°)", "S": "1 C at 1.65 Å"}, "lowest_mixture_of_other_formulas": [{"formula": "C", "share_of_atoms": 0.456}, {"formula": "(NH4)2CO3·H2O", "space_group": "Pnma", "share_of_atoms": 0.189, "formation_energy_eV_per_atom": -0.855, "structure_is_from": "OQMD"}, {"formula": "(NH4)2S5", "space_group": "P2_1/c", "share_of_atoms": 0.167, "formation_energy_eV_per_atom": -0.3, "structure_is_from": "the Materials Project"}, {"formula": "(NH4)2S", "space_group": "Fm-3m", "share_of_atoms": 0.122, "formation_energy_eV_per_atom": -0.377, "structure_is_from": "OQMD"}, {"formula": "H2O", "space_group": "R-3", "share_of_atoms": 0.067, "formation_energy_eV_per_atom": -1.067, "structure_is_from": "the Materials Project"}], "energy_above_that_mixture_meV_per_atom": 226}, "measured": ["Measured at 165 K: a = 4.326 Å, b = 8.982 Å, c = 8.472 Å and β = 90.59° (Journal of Organic Chemistry, 2007; COD 4024150). The relaxed volume is 3.8% smaller. In the measured cell, the relaxed fractional coordinates put every atom but H within 0.05 Å of its measured place, and every H within 0.21 Å. A measured place of H is often rough, above all where it was found with X-rays, which hardly see H and put it too near the atom that it is bonded to.", "Measured: volume 10.97 Å³/atom (165 K, diffraction)."], "notes_on_the_results": {"notes": ["DFT reaches this structure both by itself and after a learned potential has taken the relaxation's first steps. No distortion of lower symmetry was looked for, except any that an order of spins or orbitals brings, so the crystal may be unstable against one.", "The strongest bonds, judged by their lengths, form separate C₇H₅ONS groups, and the shortest contact between those is H–H at 2.26 Å. Between atoms other than H it is O–N at 3.26 Å.", "No moments survive from a start with parallel spins.", "The band gap is indirect, from the zone-boundary point k = (0.5, 0, −0.5) to Γ. The least direct gap lies at a point near k = (0.06, 0, −0.35). Here k is in the reciprocal axes of the conventional cell."]}, "run_times": {"relaxation_and_ground_state": ["The learned potential PET-MAD, first guess at the structure, which DFT may not use (30 atoms): 17 s on 4 vCPUs (Intel Xeon).", "r²SCAN+rVV10 single point, 2 runs (30 atoms, 36 k-points, spin-polarised): 10 s each on 16 vCPUs (AMD EPYC).", "r²SCAN+rVV10 relaxation, 5 runs (30 atoms): from 9 s (45 k-points, 2 steps) to 19 s (36 k-points, 12 steps) on 16 vCPUs, summing to 71 s.", "r²SCAN+rVV10 single point with band energies, 3 runs (30 atoms, 45 k-points): from 8 s (bands at 10 k-points) to 16 s (bands at 92 k-points) on 16 vCPUs, summing to 36 s.", "Together these used 35 vCPU-minutes."]}}